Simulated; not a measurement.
{"formula": "Ba3CaPa2N6", "space_group": "C2/m", "property": "refractive index and optical absorption", "method": {"name": "r²SCAN by independent particles, moved to HSE06's gap, without excitons, local fields, phonons or spin–orbit coupling", "program": "dft", "known_error": "In our tests on 54 crystals with direct gaps over 1.2 eV, it missed the refractive index measured below the gap by 3% on average, while Abbe numbers were about a quarter too high, and absorption near the edge was often only half the measured."}, "notes": ["The onsets share the error of HSE06's gap. In our three tests on gaps that end in an empty f level, HSE06 without spin–orbit coupling lay 0 to 1.1 eV above the measured optical gap.", "Coordinates of k are in the reciprocal axes of the conventional cell.", "The remaining notes are on the crystal's structure and ground state.", "Few compounds of Pa have been made, so a missing competing phase is likelier than usual.", "The ground state's two gaps alone don't show whether spin–orbit coupling has inverted the bands.", "With spin–orbit coupling a gap in r²SCAN is usually too narrow, unless the bands are inverted, so it needn't be nearer the real one than the gap without."], "caution": "Some of these results are doubtful; see the notes after them.", "values": {"refractive_index_at_long_wavelengths": 2.64, "electronic_permittivity": 6.97, "refractive_index_at_589_nm": 2.98, "refractive_index_at_589_nm_by_polarisation": {"at 36° from c": 2.94, "along b": 3.0, "at 19° from a": 3.01}, "birefringence_at_long_wavelengths": 0.045, "birefringence_at_589_nm": 0.067, "abbe_number": null, "onset_of_direct_absorption_at_1_per_μm_eV": 1.47, "onset_above_band_gap_eV": 0.48, "onset_of_direct_absorption_at_10_per_μm_eV": 2.48, "direct_absorption_at_589_nm_per_μm": 4.7, "efficiency_of_an_ideal_solar_cell_0.5_μm_thick_by_direct_absorption_percent": 18.6}, "structure": {"cell": {"a": 16.408, "b": 3.691, "c": 7.594, "beta": 106.99}, "sites": [["Ba", "2a", 0, 0, 0], ["Ba", "4i", 0.3413, 0, 0.6688], ["Ca", "2c", 0, 0, 0.5], ["Pa", "4i", 0.3329, 0, 0.1747], ["N", "4i", 0.169, 0, 0.6242], ["N", "4i", 0.1853, 0, 0.0432], ["N", "4i", 0.4704, 0, 0.2495]], "relaxed_in": "r²SCAN", "starting_structure": "a calculated one from the Alexandria database"}, "ground_state": {"method": "r²SCAN", "program": "dft", "energy_above_hull_meV_per_atom": 27, "magnetic_order": "none"}, "notes_on_the_results": {"notes": ["Every transition is moved up by 0.70 eV, which makes the least direct gap 0.99 eV, as in HSE06. That is also its band gap.", "The transition across r²SCAN's least direct gap, at the zone-boundary point k = (1, 0, 0), is weak: its Kane energy 2|p|²/m is 0.01 eV, as a mean over polarisations. No transition at that point up to 3.0 eV higher has a mean Kane energy of 1 eV.", "Direct absorption that is under 1 per μm, but can still matter in a thick piece, begins at the least direct gap of 0.99 eV.", "Some polarisation reaches 1 per μm at 1.44 eV, and at 2.00 eV all of them do, a spread of 0.56 eV. The first polarisation lies along b and the last at 4° from a, 90° apart.", "Up to 8 eV, the mean ε₂, smoothed by 0.1 eV, has peaks of 5.7 at 4.1 eV and 6.3 at 5.7 eV.", "Light of 589 nm lies above the direct gap, so the index there is the real part of a complex one, which we haven't tested and which can change fast with the wavelength. The mean index rises by 0.0620 from 656 to 486 nm, for an Abbe number of 32.0, which doesn't count, since the crystal absorbs at or near those wavelengths.", "Sunlight (AM1.5G) offers 48.7 mA/cm² above the band gap of 0.99 eV, of which a film 500 nm thick on a mirror, with no reflection at its front, absorbs 29.3. With only the radiative loss of a perfect absorber with that gap, a film's efficiency would be 18.6%. That is as uncertain as the absorption near the edge.", "The shift exceeds the gap that it corrects, so the strength of the absorption near the edge is uncertain. If p, d or f levels of Pa form a band edge, spin–orbit coupling mixes them, which can brighten a weak or forbidden transition, though not one that parity forbids, and can shrink the spread between polarisations. r²SCAN misplaces the f levels of Pa, so the transitions from or to them are unreliable.", "Spin–orbit coupling, which is left out, narrows the least direct gap by 0.17 eV, and may move the onsets by as much. The absorption at 589 nm could then be much stronger.", "The remaining notes are on the crystal's structure and ground state.", "In r²SCAN, a gap as narrow as this crystal's is often half the real one, or less."]}, "run_times": {"this_property": ["HSE06 single point with band energies, 2 runs (12 atoms, 80 k-points): 2.6 min (bands at 2 k-points) and 2.6 min (bands at 5 k-points) on 16 vCPUs (Intel Xeon).", "HSE06 single point (12 atoms, 80 k-points): 2.1 min on 16 vCPUs (Intel Xeon).", "r²SCAN single point with independent-particle optics (12 atoms, 160 k-points, 80-point k-mesh for the optics, 136 bands, k·p interpolation between the k-points): 2.4 min on 4 vCPUs (Intel Xeon).", "r²SCAN single point with independent-particle optics (12 atoms, 160 k-points, 1 k-point for the optics, 59 empty bands): 87 s on 4 vCPUs (Intel Xeon).", "Together these used 2.2 vCPU-hours."]}}